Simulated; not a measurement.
{"formula": "K2Pt", "space_group": "Fm-3m", "property": "band gap under pressure", "method": {"name": "r²SCAN, from cells of slightly less and more volume with the shape and atoms relaxed, at 0 K", "program": "dft", "known_error": "In our tests of r²SCAN on nine mostly stiff crystals without moments, the gap's dE/d ln V was on average 1.0 eV from the measured one and its dE/dP 7 meV per GPa, though a soft crystal's error per GPa can be many times that."}, "notes": ["The slopes leave out spin–orbit coupling, which can change them.", "The remaining notes are on the crystal's structure and ground state.", "In an intermetallic compound, boride, carbide or silicide of a transition metal, the gap in r²SCAN can be too wide as well as too narrow.", "With spin–orbit coupling a gap in r²SCAN is usually too narrow, so it needn't be nearer the real one than the gap without."], "structure": {"cell": {"a": 7.547}, "sites": [["K", "8c", 0.25, 0.25, 0.25], ["Pt", "4a", 0, 0, 0]], "relaxed_in": "r²SCAN", "starting_structure": "a calculated one from the Materials Project"}, "values": {"gap_slope_with_pressure_meV_per_GPa": 111, "gap_slope_with_log_volume_eV": -1.89, "least_direct_gap_slope_with_log_volume_eV": -1.83, "hydrostatic_bulk_modulus_GPa": 17.0}, "ground_state": {"method": "r²SCAN", "program": "dft", "energy_above_hull_meV_per_atom": 139, "band_gap_eV": 1.57, "band_gap_with_spin_orbit_eV": 1.13, "magnetic_order": "none"}, "notes_on_the_results": {"notes": ["With 2% less and more volume (steps of 0.02 in ln V), and the shape and atoms relaxed, the pressure changes by +0.36 and −0.33 GPa, which is a bulk modulus of 17.0 GPa.", "The r²SCAN gap changes by +38 meV when squeezed and by −37 meV when stretched, so dE/d ln V is −1.89 eV and dE/dP is 111.2 meV per GPa.", "The least direct gap changes by +37 meV when squeezed and by −36 meV when stretched, so its dE/d ln V is −1.83 eV and its dE/dP is 107.4 meV per GPa.", "The remaining notes are on the crystal's structure and ground state.", "An estimate puts this formula's other structure higher. It rests on a stored DFT result in the DFT code's r²SCAN+rVV10, shifted by a fit to the scale of the DFT code's r²SCAN. Only the shift depends on a structure that a learned potential relaxed."]}, "run_times": {"this_property": ["r²SCAN relaxation in a fixed cell, 3 runs (3 atoms, 7×7×7 k-mesh, 1 step): 5 to 6 s each on 4 vCPUs (AMD EPYC), summing to 17 s.", "r²SCAN single point with band energies, 3 runs (3 atoms, 5×5×5 k-mesh, bands at 22 k-points): 5 to 6 s each on 4 vCPUs (AMD EPYC), summing to 16 s.", "Together these used 2.2 vCPU-minutes."]}}